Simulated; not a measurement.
{"material": "amorphous Si₆₁Y₃₉ oxynitride with 14% N", "nominal_atomic_percent": {"N": 8.79, "O": 53.99, "Si": 22.7, "Y": 14.51}, "how_its_cells_were_made": "The learned potential PET-MAD-S 1.6 cooled 6 melts of about 100 atoms (starting temperature 4000 to 4400 K) at 88 to 97 K/ps, with its pressure corrected to DFT's, to 45% of their starting temperature, and then to 300 K in a few ps. VASP, in r²SCAN+rVV10 without spin, then relaxed each glass's atoms and volume at 0 K. Springs kept the hot anions from pairing. So fast a quench leaves more disorder than a real glass has, and the composition may really crystallise or unmix.", "cell": "Number 6 of 6. One cell's values scatter about the glass's.", "atoms_in_the_cell": {"N": 9, "O": 52, "Si": 23, "Y": 13}, "structure": {"method": "A learned potential's quench, last relaxed in r²SCAN+rVV10 by our DFT code.", "cubic_cell_side_angstrom": 10.81, "positions_angstrom": {"N": [[3.04, 7.89, 2.35], [4.2, 6.54, 4.57], [8.97, 4.59, 10.11], [5.03, 5.25, 6.88], [6.99, 5.01, 1.09], [2.7, 6.22, 8.35], [1.01, 10.36, 3.94], [2.25, 0.95, 1.6], [8.19, 3.47, 3.23]], "O": [[2.43, 4.7, 6.17], [9.14, 9.33, 10.21], [5.24, 7.97, 6.72], [0.68, 6.38, 2.54], [3.49, 3.58, 8.44], [10.32, 4.46, 7.67], [8.74, 1.7, 0.32], [5.47, 1.72, 9.22], [1.15, 8.13, 5.68], [0.67, 8.82, 0.77], [1.0, 4.69, 9.95], [6.89, 8.78, 1.21], [4.71, 10.32, 1.36], [8.46, 4.66, 5.64], [6.42, 8.99, 9.31], [0.06, 0.33, 10.31], [5.83, 10.69, 5.73], [8.58, 1.23, 8.63], [9.89, 8.33, 3.31], [7.99, 9.41, 7.05], [7.1, 2.0, 5.75], [9.09, 6.06, 3.64], [6.57, 2.41, 1.53], [4.4, 10.17, 7.93], [5.47, 8.62, 3.4], [5.32, 4.21, 2.83], [7.11, 3.57, 7.98], [10.54, 2.01, 5.78], [2.2, 6.66, 0.21], [6.72, 10.77, 2.96], [4.6, 1.95, 6.74], [9.02, 10.55, 4.25], [9.42, 7.04, 6.43], [6.91, 6.76, 5.27], [2.88, 5.14, 2.27], [0.23, 6.98, 8.9], [2.84, 1.22, 8.75], [4.78, 2.02, 4.2], [2.02, 10.41, 6.69], [10.71, 1.82, 3.06], [5.66, 4.94, 9.53], [7.62, 6.98, 10.21], [10.69, 4.18, 4.32], [7.42, 6.11, 7.7], [3.34, 9.25, 4.69], [10.66, 2.6, 9.46], [2.49, 9.38, 9.27], [4.99, 7.42, 10.73], [9.87, 10.43, 1.86], [3.83, 3.14, 0.49], [1.94, 2.3, 4.11], [9.34, 6.65, 1.15]], "Si": [[6.48, 8.07, 10.64], [8.12, 6.16, 6.2], [6.28, 4.94, 8.05], [10.23, 9.89, 3.42], [4.22, 2.12, 8.29], [9.09, 4.53, 4.1], [10.31, 9.8, 0.36], [1.52, 6.25, 9.58], [0.34, 2.62, 4.49], [9.65, 1.35, 9.86], [3.39, 4.93, 7.47], [2.84, 10.47, 8.1], [2.15, 6.55, 1.9], [10.34, 4.24, 9.26], [3.93, 8.01, 3.77], [5.28, 6.65, 5.83], [6.83, 3.88, 2.32], [1.42, 1.01, 3.03], [8.29, 5.73, 0.3], [5.6, 1.48, 5.49], [9.99, 6.9, 2.59], [5.91, 9.63, 2.19], [1.85, 9.51, 5.28]], "Y": [[3.62, 4.34, 4.22], [6.54, 10.74, 7.95], [8.42, 1.31, 2.52], [7.1, 3.06, 10.19], [2.68, 9.49, 0.78], [4.54, 1.67, 2.04], [0.73, 6.28, 6.69], [8.81, 2.68, 6.86], [7.29, 9.33, 5.0], [8.85, 8.04, 8.52], [1.98, 2.42, 10.59], [4.3, 8.03, 8.61], [4.67, 5.23, 0.74]]}}, "density": {"method": "The volume that VASP's r²SCAN+rVV10 gave after the learned potential's quench.", "known_error": "It was 4% from the measured density (root mean square) in 45 oxide glasses and dense films.", "g_per_cm3": 3.63}, "thermal_conductivity": {"method": "Calculated by the harmonic theory of Allen and Feldman, in r²SCAN+rVV10 without spin, by our plane-wave PAW DFT code. That relaxed the cell's atoms again at its volume, to 0.003 eV/Å, and found its force constants by perturbation theory, at 500 eV and Γ. They were interpolated to 4×4×4 wavevectors, with the long-ranged forces of the Born charges. A mode's diffusivity sums its couplings to the others by the heat flux, and we gave that sum's delta function a Gaussian's standard deviation of 1.4 meV, which is four spacings of the lower half of the modes. The modes have Bose–Einstein statistics, and the structure is frozen at every temperature. Anharmonicity, the long free paths of sound waves, any electrons' heat and a film's interfaces are left out.", "known_error": "It usually reads low, and it failed its check on films. For about 55 bulk oxide glasses at room temperature, it gave a median 0.8 of the measured value, and 0.65 to 1.1 for eight in ten. About a quarter of those were measured as diffusivities, which we multiplied by our own heat capacities. For 19 oxide and nitride films the median was 0.8 too, but that range was 0.5 to 1.6, and it predicted the changes between one laboratory's films no better than assuming none. In–Zn and In–Ga–Zn oxides read 0.45 to 0.75, and no oxide of Hf or Zr could be checked. Other temperatures are nearly unchecked, and the cold values can be much lower still, as Si₃N₄'s was at 100 K.", "at_300_k_w_per_m_k": 0.794, "along_x_y_and_z_at_300_k_w_per_m_k": [0.78, 0.84, 0.763], "by_temperature_w_per_m_k": {"100 K": 0.393, "150 K": 0.549, "200 K": 0.658, "250 K": 0.736, "300 K": 0.794, "400 K": 0.872, "500 K": 0.92, "600 K": 0.95}}, "dielectric_response": {"method": "Perturbation theory in r²SCAN+rVV10 by our DFT code, on a shifted 2×2×2 mesh, with the ions' part from the harmonic modes at Γ. One soft mode can dominate that part in a cell.", "known_error": "These weren't themselves checked against measurements. In 356 oxide cells both constants were a median 2% above those of a method in VASP, whose static constant erred by about 25% against measured oxides. That one was 1.6 to 1.8 times too high for five of nine films with much La or Zr, and only 0.4 to 0.6 of the four highest measured constants, those of Nb₂O₅, SrTa₂O₆, LaLuO₃ and a bismuth borate.", "electronic_dielectric_constant": 3.13, "static_dielectric_constant": 9.75, "mean_born_charges_e": {"N": -2.28, "O": -1.95, "Si": 3.23, "Y": 3.67}}, "run_times": ["r²SCAN+rVV10 relaxation, perturbation theory with a field and Allen–Feldman sums in our DFT code (97 atoms): 392 s on 16 vCPUs (AMD EPYC)."]}